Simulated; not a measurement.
{"material": "amorphous Hf₆₅Zr₁₉Y₁₁Ti₅ oxide", "family": "amorphous high-κ oxides", "design": {"base": "Hf", "second": "Zr", "second_percent": 19, "third": "Y", "third_percent": 11, "fourth": "Ti", "fourth_percent": 5, "nitrogen": 0}, "nominal_atomic_percent": {"Hf": 22.07, "O": 66.04, "Ti": 1.7, "Y": 3.74, "Zr": 6.45}, "method": "One cell of this glass, which learned potentials quenched from the melt and DFT then relaxed. One cell's values scatter about the glass's. Springs kept the hot anions from pairing. So fast a quench leaves more disorder than a real glass has, and the composition may really crystallise or unmix. VASP then calculated the cells in r²SCAN+rVV10 at one k-point, without spin. A cell counts as relaxed if no force is over 0.15 eV/Å. A learned potential proposes how the ions follow a strain or a field, and directions in which it slides are pinned. That can leave one cell's modulus a fifth too high. The moduli are Voigt's averages, an upper bound. Neighbours are counted within 1.32 times the cation's usual distance to its three nearest anions, and their means are over the cations. The mean bond length averages each kind of bond's median. The formation energy is from the elements' crystals and molecules, whose runs had their own cutoff and k-meshes, with no correction. The electrons' responses are plain r²SCAN's. The spectrum is of independent electrons on a finer mesh, with the empty bands raised by HSE06's shift. Tauc's line is fitted where α is 30,000 to 200,000 per cm, and no gap is given where it ends well below the cells' lowest transitions. The index is at 633 nm, from ε∞ in a finite field, with that spectrum's dispersion.", "check_against_measurements": {"summary": "Against measurements on dense films and bulk glasses of oxides and oxynitrides, this method's mean error, and its root-mean-square error in a change, were: density 1% low and 5% (45 cases); Young's modulus 18% low and 21% (29 cases); index 1% high and 3% (34 cases); dielectric constant κ 3% low and 37% (76 cases); Tauc gap 13% low and 23% (31 cases, and 1 with no value). Over amorphous materials of all sorts, they were 1% high and 2% for 50 bond lengths, and 1% high and 13% for 53 coordination numbers. No formation energy or thermal conductivity was compared.", "properties": {"density": {"bar": "met", "least_change_taken_as_resolved": "12%"}, "Young's modulus": {"bar": "missed, with an error in a change of 21% (23% among films), against a bar of 11% and 64% for predicting no change", "least_change_taken_as_resolved": "26%"}, "refractive index": {"bar": "missed, with an error in a change of 4.1% among films, against a bar of 3.5% and 19% for predicting no change", "least_change_taken_as_resolved": "7%"}, "dielectric constant κ": {"bar": "missed, with an error in a change of 37% (45% among films), against a bar of 15% and 90% for predicting no change", "least_change_taken_as_resolved": "57%"}, "Tauc gap": {"bar": "missed, with an error in a change of 23%, against a bar of 9% and 39% for predicting no change", "least_change_taken_as_resolved": "26%"}, "mean bond length": {"bar": "missed, with an error in a change of 2.7% among films, against a bar of 2% and 22% for predicting no change", "least_change_taken_as_resolved": "4%"}, "mean coordination number": {"bar": "missed, with an error in a change of 13% (15% among films), against a bar of 10% and 69% for predicting no change", "least_change_taken_as_resolved": "17%"}}}, "atoms_in_the_cell": {"Hf": 22, "O": 66, "Ti": 1, "Y": 4, "Zr": 7}, "density_g_per_cm3": 8.094, "youngs_modulus_gpa": 114.616, "mean_coordination": 6.529, "mean_bond_length_angstrom": 2.134, "formation_energy_ev_per_atom": -3.717, "bulk_modulus_gpa": 109.216, "shear_modulus_gpa": 43.248, "failures": [], "structure_from_the_learned_potential": {"cubic_cell_side_angstrom": 10.739, "positions_angstrom": {"Hf": [[8.823, 9.696, 4.771], [7.339, 6.807, 4.676], [3.913, 0.496, 9.976], [3.829, 6.191, 4.446], [4.95, 2.163, 7.362], [1.618, 2.377, 7.606], [3.273, 8.391, 1.945], [1.114, 9.507, 10.625], [0.79, 0.428, 5.212], [2.95, 6.083, 10.402], [8.616, 4.413, 2.325], [10.073, 7.898, 2.328], [6.401, 9.597, 7.189], [2.108, 1.149, 1.826], [1.01, 7.954, 5.002], [8.252, 9.81, 10.594], [9.139, 0.814, 7.992], [8.416, 6.446, 10.431], [3.139, 8.842, 7.501], [7.764, 3.973, 7.346], [7.859, 1.805, 4.823], [3.246, 2.803, 4.381]], "O": [[4.663, 9.654, 2.624], [9.962, 0.121, 9.72], [3.977, 1.275, 1.077], [0.705, 4.306, 7.131], [9.702, 0.875, 4.577], [1.469, 6.207, 8.837], [7.209, 5.782, 6.476], [8.223, 2.472, 8.667], [0.263, 0.889, 7.187], [8.128, 0.888, 0.79], [5.841, 3.124, 1.54], [2.261, 9.818, 5.933], [5.342, 0.408, 6.439], [3.476, 9.333, 10.705], [10.538, 4.089, 3.217], [2.139, 7.28, 6.604], [1.3, 4.801, 0.304], [6.666, 2.718, 6.206], [2.339, 0.769, 3.857], [7.193, 5.35, 9.242], [8.066, 0.206, 6.383], [9.659, 6.177, 1.319], [9.13, 3.348, 5.977], [7.109, 5.478, 1.403], [6.47, 7.878, 8.514], [8.839, 3.673, 0.423], [0.662, 6.759, 3.327], [0.197, 2.711, 9.214], [0.212, 1.74, 1.667], [1.821, 9.837, 1.854], [6.034, 10.272, 0.182], [0.011, 9.32, 3.798], [10.37, 9.155, 6.191], [10.443, 6.537, 5.861], [1.72, 7.551, 0.604], [4.537, 7.171, 0.756], [10.031, 9.297, 0.958], [4.387, 5.763, 6.326], [4.781, 8.561, 6.245], [7.271, 0.094, 3.884], [4.765, 1.584, 4.039], [8.626, 5.436, 4.132], [1.339, 2.367, 5.481], [5.704, 4.011, 8.044], [4.456, 4.746, 0.009], [3.143, 1.161, 8.099], [2.363, 3.194, 2.577], [7.68, 10.254, 8.711], [5.654, 6.641, 3.668], [4.69, 9.718, 8.595], [8.432, 8.112, 3.44], [1.863, 0.653, 10.482], [9.714, 5.467, 8.931], [3.929, 6.917, 8.747], [7.841, 2.833, 3.19], [4.494, 4.347, 3.827], [3.159, 5.977, 2.339], [2.512, 4.009, 8.79], [2.921, 8.031, 4.012], [3.431, 3.212, 6.478], [7.516, 8.474, 5.839], [5.389, 1.753, 9.281], [9.306, 8.049, 9.551], [7.316, 8.032, 0.376], [2.049, 5.068, 4.914], [1.466, 8.987, 8.699]], "Ti": [[0.513, 4.565, 9.296]], "Y": [[4.195, 10.204, 4.646], [10.592, 7.543, 7.936], [5.987, 0.913, 2.094], [6.455, 3.417, 10.24]], "Zr": [[10.539, 4.644, 5.21], [2.558, 5.28, 7.177], [9.785, 1.912, 0.185], [5.178, 4.976, 1.906], [1.364, 4.955, 2.298], [5.712, 6.132, 7.883], [5.416, 8.513, 10.247]]}}, "structure_relaxed_by_dft": {"cubic_cell_side_angstrom": 10.732, "positions_angstrom": {"Hf": [[8.807, 9.688, 4.76], [7.345, 6.799, 4.675], [3.926, 0.494, 9.968], [3.828, 6.185, 4.447], [4.95, 2.168, 7.348], [1.614, 2.368, 7.606], [3.254, 8.386, 1.945], [1.094, 9.52, 10.608], [0.786, 0.417, 5.205], [2.936, 6.074, 10.391], [8.611, 4.399, 2.325], [10.1, 7.904, 2.327], [6.403, 9.59, 7.189], [2.112, 1.158, 1.817], [1.012, 7.951, 5.008], [8.244, 9.795, 10.589], [9.129, 0.808, 7.983], [8.42, 6.425, 10.435], [3.141, 8.823, 7.504], [7.773, 3.983, 7.37], [7.845, 1.807, 4.832], [3.231, 2.809, 4.381]], "O": [[4.645, 9.657, 2.611], [9.966, 0.115, 9.71], [3.983, 1.285, 1.075], [0.7, 4.295, 7.122], [9.685, 0.872, 4.583], [1.457, 6.196, 8.833], [7.204, 5.778, 6.472], [8.234, 2.469, 8.682], [0.248, 0.896, 7.172], [8.121, 0.893, 0.783], [5.843, 3.144, 1.546], [2.251, 9.798, 5.927], [5.331, 0.396, 6.44], [3.472, 9.33, 10.698], [10.526, 4.077, 3.202], [2.127, 7.267, 6.605], [1.299, 4.804, 0.3], [6.678, 2.707, 6.235], [2.337, 0.775, 3.847], [7.193, 5.34, 9.228], [8.053, 0.206, 6.377], [9.664, 6.182, 1.333], [9.118, 3.349, 5.978], [7.117, 5.479, 1.38], [6.467, 7.871, 8.501], [8.866, 3.698, 0.415], [0.673, 6.749, 3.341], [0.209, 2.708, 9.201], [0.213, 1.75, 1.651], [1.806, 9.834, 1.841], [6.027, 10.267, 0.175], [0.022, 9.322, 3.799], [10.356, 9.156, 6.189], [10.432, 6.53, 5.858], [1.705, 7.551, 0.607], [4.522, 7.163, 0.756], [10.014, 9.318, 0.974], [4.38, 5.762, 6.324], [4.776, 8.538, 6.24], [7.258, 0.085, 3.886], [4.766, 1.598, 4.059], [8.62, 5.412, 4.133], [1.345, 2.359, 5.479], [5.698, 4.013, 8.032], [4.452, 4.754, 10.727], [3.146, 1.161, 8.099], [2.36, 3.194, 2.568], [7.686, 10.241, 8.702], [5.66, 6.619, 3.666], [4.691, 9.708, 8.591], [8.453, 8.087, 3.444], [1.869, 0.659, 10.469], [9.692, 5.46, 8.895], [3.918, 6.925, 8.738], [7.829, 2.814, 3.178], [4.481, 4.346, 3.816], [3.153, 5.982, 2.339], [2.501, 4.001, 8.794], [2.921, 8.03, 4.013], [3.424, 3.218, 6.481], [7.509, 8.467, 5.835], [5.398, 1.747, 9.262], [9.328, 8.039, 9.577], [7.307, 8.018, 0.362], [2.057, 5.051, 4.905], [1.472, 8.971, 8.697]], "Ti": [[0.502, 4.563, 9.289]], "Y": [[4.189, 10.193, 4.642], [10.583, 7.541, 7.929], [5.992, 0.925, 2.098], [6.431, 3.419, 10.228]], "Zr": [[10.522, 4.636, 5.199], [2.55, 5.264, 7.168], [9.773, 1.914, 0.168], [5.178, 4.996, 1.905], [1.361, 4.957, 2.298], [5.703, 6.126, 7.877], [5.406, 8.501, 10.244]]}}, "run_times": ["melt and quench on the learned potential PET-MAD-S 1.6 (with VASP's single points, to correct its pressure), 6 runs (98 to 100 atoms): 4,722 to 13,597 s each on 4 vCPUs (AMD EPYC, Intel Xeon).", "r²SCAN+rVV10 relaxation in VASP, 6 runs (98 to 100 atoms): 352 to 1,405 s each on 16 vCPUs (AMD EPYC).", "r²SCAN response to a field in VASP, 4 runs (100 atoms): 974 to 2,596 s each on 16 vCPUs (AMD EPYC, Intel Xeon).", "r²SCAN+rVV10 force constants in VASP, 4 runs (100 atoms): 719 to 922 s each on 16 vCPUs (Intel Xeon).", "r²SCAN+rVV10 elastic constants in VASP, 6 runs (98 to 100 atoms): 1,121 to 2,693 s each on 16 vCPUs (AMD EPYC, Intel Xeon).", "HSE06 levels in VASP, 4 runs (100 atoms): 194 to 354 s each on 16 vCPUs (AMD EPYC, Intel Xeon).", "r²SCAN optical spectrum in VASP, 4 runs (100 atoms): 554 to 1,175 s each on 16 vCPUs (AMD EPYC, Intel Xeon)."]}